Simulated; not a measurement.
{"formula": "GdSi3N5", "space_group": "P2_12_12_1", "property": "relaxed structure and formation energy", "method": {"name": "r²SCAN", "program": "dft", "known_error": "On compounds other than oxides and halides in our tests, it missed measured formation enthalpies by 0.06 eV per atom and volumes by 1.6% on average. Its competing phases and elements may have used any of our builds. Put on one zero, their energies agreed within 0.13 meV per atom in nine of ten, but about one magnetic run in fifty ended in another state."}, "notes": ["A learned potential took the relaxation's first steps, and DFT finished it. No distortion of lower symmetry was looked for, except any that an order of spins or orbitals brings, so the crystal may be unstable against one.", "The hull is built from a list of measured and predicted phases of these elements, in the same method. Most of those were relaxed by a learned potential and then loosely by DFT, which in a few left the potential's cell as it was.", "A label such as Si1 counts that element's sites, in the structure's order.", "The formation energy is relative to ferromagnetic hcp Gd, diamond Si and N₂ molecules.", "Our list of phases has no other structure of this formula, so none was compared.", "The gap in r²SCAN is typically 20 to 30% too narrow, by our tests.", "r²SCAN can choose the wrong magnetic order, or give one to a crystal that really has none."], "caution": "Some of these results are doubtful; see the notes after them.", "values": {"formation_energy_eV_per_atom": -1.427, "energy_above_hull_meV_per_atom": 24, "cohesive_energy_eV_per_atom": 6.09, "band_gap_eV": 3.27, "gap_is_direct": false, "least_direct_gap_eV": 3.33, "density_g_per_cm3": 5.03, "volume_Å3_per_atom": 11.42, "magnetic_order": "ferromagnetic", "kind_of_order_is_decided_in_this_method": false, "net_moment_μB_per_formula_unit": 7.0, "dimensions_of_bonding": 3, "is_polar": false, "nearest_neighbours_Å": {"Si–N": 1.67, "Gd–N": 2.33}, "neighbours": {"Gd": "9 N at 2.33 to 3.26 Å and 5 Si at 3.13 to 3.33 Å [1 more N at 3.67 Å]", "Si1 and Si3": "4 N at 1.67 to 1.77 Å [SiN₄ tetrahedron, angles 97 to 121°]", "Si2": "4 N at 1.68 to 1.80 Å, 4 Si at 2.88 to 3.02 Å and 1 Gd at 3.13 Å [SiN₄ tetrahedron, angles 105 to 115°]", "N1": "2 Si at 1.67 and 1.68 Å (154° apart) and 2 Gd at 2.43 and 2.99 Å", "N2": "2 Si at 1.69 and 1.71 Å (116° apart) and 2 Gd at 2.33 and 2.69 Å", "N3": "2 Si at 1.69 and 1.71 Å (125° apart) and 2 Gd at 2.56 and 2.75 Å", "N4": "3 Si (1 at 1.76, 1 at 1.77 and 1 at 1.80 Å) and 2 Gd at 2.92 and 3.26 Å", "N5": "3 Si (1 at 1.74, 1 at 1.75 and 1 at 1.77 Å) and 1 Gd at 2.74 Å"}, "lowest_mixture_of_other_formulas": [{"formula": "Gd3Si6N11", "space_group": "P4bm", "share_of_atoms": 0.741, "formation_energy_eV_per_atom": -1.51, "structure_is_by_analogy": true}, {"formula": "Si3N4", "space_group": "P6_3/m", "share_of_atoms": 0.259, "formation_energy_eV_per_atom": -1.283, "structure_is_from": "the Materials Project"}], "energy_above_that_mixture_meV_per_atom": 24}, "structure": {"cell": {"a": 4.734, "b": 7.77, "c": 11.173}, "sites": [["Gd", "4a", 0.0008, 0.056, 0.3233], ["Si", "4a", 0.0083, 0.7921, 0.5826], ["Si", "4a", 0.0262, 0.6625, 0.8365], ["Si", "4a", 0.0351, 0.9648, 0.0402], ["N", "4a", 0.0664, 0.8433, 0.9172], ["N", "4a", 0.1776, 0.8847, 0.1691], ["N", "4a", 0.179, 0.7057, 0.7013], ["N", "4a", 0.1978, 0.4795, 0.9026], ["N", "4a", 0.2201, 0.1465, 0.9852]], "relaxed_in": "r²SCAN", "before_relaxation": {"source": "a guess, made by putting other elements into another crystal's structure, and relaxing or resizing it with learned potentials", "space_group": "P2_12_12_1", "cell": {"a": 4.744, "b": 7.771, "c": 11.168}, "sites": [["Gd", "4a", 0.0007, 0.0558, 0.3243], ["Si", "4a", 0.0109, 0.7925, 0.5824], ["Si", "4a", 0.0244, 0.6628, 0.8366], ["Si", "4a", 0.0326, 0.965, 0.0402], ["N", "4a", 0.0631, 0.8445, 0.9166], ["N", "4a", 0.1757, 0.8844, 0.1688], ["N", "4a", 0.1789, 0.7057, 0.7017], ["N", "4a", 0.1944, 0.4804, 0.904], ["N", "4a", 0.2163, 0.1473, 0.9859]]}}, "notes_on_the_results": {"notes": ["The lowest orders that were compared lie within 1 meV per magnetic atom of each other, so in this method the crystal would order only below about 10 K, if at all, unless other pairs of spins couple more strongly.", "Through its 9 N, Gd shares edges with 2 Gd and 7 Si, and corners with 4 Gd and 7 Si. Through its 4 N, Si1 shares an edge with 1 Gd, and corners with 4 Gd and 7 Si (Si–N–Si 111 to 132°). Through its 4 N, Si2 shares edges with 3 Gd, and corners with 2 Gd and 5 Si (Si–N–Si 111 to 154°). Through its 4 N, Si3 shares edges with 3 Gd, and corners with 1 Gd and 6 Si (Si–N–Si 111 to 154°).", "The relaxed crystal is itself among the listed phases, one built by analogy with a form of NdSi₃N₅.", "The magnetic order is undecided, since the lowest states are too close to rank with confidence.", "The band gap runs from the top of the valence bands at Γ in the majority spin to the bottom of the conduction bands at the zone-boundary point k = (0, 0, 0.5) in the other. At their nearest, the two edges' k-points lie 0.28 Å⁻¹ apart. The least direct gap within one spin lies at Γ. Here k is in the reciprocal axes of the conventional cell."]}, "run_times": {"relaxation_and_ground_state": ["The learned potential PET-OMat, first guess at the structure, which DFT may not use (36 atoms): 9 s on 4 vCPUs (AMD EPYC).", "r²SCAN single point, 14 runs (spin-polarised): from 11 s (36 atoms, 16 k-points, light settings) to 72 s (36 atoms, 96 k-points) on 16 vCPUs, summing to 8.7 min.", "r²SCAN single point, 5 runs (36 atoms, spin-polarised, light settings): from 39 s (16 k-points) to 50 s (24 k-points) on 4 vCPUs (Intel Xeon), summing to 3.6 min.", "r²SCAN relaxation (36 atoms, 30 k-points, spin-polarised, 6 steps): 44 s on 16 vCPUs (Intel Xeon).", "r²SCAN single point with band energies, 2 runs (36 atoms, 96 k-points, spin-polarised): 50 s (bands at 26 k-points) and 80 s (bands at 64 k-points) on 16 vCPUs (Intel Xeon).", "Together these used 3.4 vCPU-hours."]}}